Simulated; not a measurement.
{"formula": "CsSn2Br5", "space_group": "I4/mcm", "property": "Mössbauer parameters", "of": {"nucleus": "119Sn"}, "method": {"name": "r²SCAN+rVV10", "program": "dft", "known_error": "In our tests its isomer shifts missed 27 measured ones by 0.12 mm/s on average, and its splittings were typically a quarter off, and too large for tin(II)."}, "notes": ["The parameters are for atoms at rest. Velocities are for the γ ray of 23.87 keV. The splitting has the sign of eQVzz, for the excited level's tabulated quadrupole moment Q of −132 mb (Stone, IAEA, INDC(NDS)-0833, 2021).", "The isomer shift is against CaSnO₃ or SnO₂, from the density at the nucleus by a straight line that is fitted to the measured shifts of 27 sites. How well it ranks similar crystals hasn't been tested.", "Spin–orbit coupling is left out, which can move the gradients at and beside Sn. In our tests it moved some heavy elements' by next to nothing, and Bi's in Bi₂Se₃ by over half.", "The remaining notes are on the crystal's structure and ground state.", "The gap of a halide in r²SCAN+rVV10 is typically 25 to 35% too narrow, by our tests."], "values": {"sites": {"Sn": {"isomer_shift_mm_per_s": 3.94, "quadrupole_splitting_mm_per_s": -1.18, "Vzz_1e21_V_per_m2": 13.3, "asymmetry": 0.66, "Vzz_axis": "at right angles to c"}}}, "structure": {"cell": {"a": 8.443, "c": 15.165}, "sites": [["Cs", "4a", 0, 0, 0.25], ["Sn", "8h", 0.1818, 0.6818, 0], ["Br", "4c", 0, 0, 0], ["Br", "16l", 0.1582, 0.6582, 0.3698]], "relaxed_in": "r²SCAN+rVV10", "starting_structure": "a measured one from the Crystallography Open Database"}, "ground_state": {"method": "r²SCAN+rVV10", "program": "dft", "energy_above_hull_meV_per_atom": 0, "magnetic_order": "none"}, "notes_on_the_results": {"notes": ["By Löwdin's projections, Sn's valence shell holds 1.93 s and 1.47 p electrons, of which the p orbital along the axis of Vzz holds 0.43 electrons, and the two across it 0.52 each on average. These counts move charge from anions to cations, so they compare only between sites with like neighbours, and to about 0.03 electron. In our tests an imbalance of under 0.2 electron followed the gradient poorly. In a few test crystals an s electron was worth about +3.6 mm/s of shift, and a p electron −0.4."]}, "run_times": {"this_property": ["r²SCAN+rVV10 single point with electric field gradients (16 atoms, 75 k-points): 25 s on 4 vCPUs (AMD EPYC).", "r²SCAN+rVV10 single point (16 atoms, 75 k-points): 30 s on 4 vCPUs (AMD EPYC).", "Together these used 3.7 vCPU-minutes."]}}